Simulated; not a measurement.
{"formula": "Ca6Pt2N", "space_group": "P2_1/c", "property": "orbital make-up of the electronic states", "method": {"name": "r²SCAN, with Löwdin's projections of the states", "program": "our DFT code", "known_error": "In our tests on 61 crystals, our DFT code and VASP agreed within 0.05 eV on a centre and 1 point on a share nine times in ten, but another choice of orbitals often changes a share by 10 to 60% of itself, and typically moves a centre by 0.1 eV, or by 0.3 for an early metal's d and 0.7 for a metal's p."}, "notes": ["Our DFT code projects the states on free atoms' orbitals, made orthogonal by Löwdin's method, and our own script averages over energy, so counts and shares are approximate.", "A shell's centre is the mean energy of the middle 80% of its filled states, over all its element's atoms, and its marks are the means around their 10% and 90% points. Its count includes its share of the bonds, so a formally empty shell has one too.", "What a shell has below the lowest energy that is counted, as in the 2s bands of N, O and F, is left out, so its count can be short.", "Energies are from the Fermi level, and states are counted down to −12 eV. A shell may have gaps between its marks, so its centre is a mean and needn't be a level. Weight in a distant band can pull a mark far out, and the centre too.", "Densities of states are of both spins, and are converged to about 5%, except beside narrow peaks and in dips. Those at the Fermi level are averaged over about 0.1 eV, so beside a steep edge they take in its tail.", "The empty d shell of Ca is projected on for the shares, and not for the counts.", "The d shell of Ca is wide enough to take in part of the neighbours' states, so its weight at the Fermi level can be too high.", "These states are calculated without spin–orbit coupling, which would split Pt 5d."], "caution": "Some of these results are doubtful; see the notes after them.", "structure": {"cell": {"a": 6.589, "b": 7.535, "c": 11.341, "beta": 124.73}, "sites": [["Ca", "4e", 0.1256, 0.0355, 0.2409], ["Ca", "4e", 0.2073, 0.708, 0.0575], ["Ca", "4e", 0.3611, 0.1537, 0.0572], ["Pt", "4e", 0.285, 0.1056, 0.7479], ["N", "2a", 0, 0, 0]], "relaxed_in": "r²SCAN", "starting_structure": "a calculated one from the Alexandria database"}, "values": {"filled_shells": {"Pt 5d": {"electrons_per_atom": 9.6, "centre_eV": -2.85, "lower_mark_eV": -3.1, "upper_mark_eV": -2.5}, "N 2p": {"electrons_per_atom": 4.9, "centre_eV": -2.33, "lower_mark_eV": -3.1, "upper_mark_eV": -1.4}}, "states_at_the_fermi_level_per_eV_per_atom": 0.45, "mean_states_per_eV_per_atom_in_ranges_from_the_fermi_level": {"−1.5 to 0 eV": 0.36, "−0.3 to 0 eV": 0.54, "0 to 0.3 eV": 0.37, "0 to 1.5 eV": 0.6}, "shares_at_the_fermi_level_percent": {"Ca 3d": 48, "N 2p": 6, "Pt 5d": 4, "the rest": 43}, "states_at_the_fermi_level_per_eV_per_atom_of_its_element": {"Ca 3d": 0.32, "Pt 5d": 0.075, "N 2p": 0.23}}, "ground_state": {"method": "r²SCAN", "program": "our DFT code", "energy_above_hull_meV_per_atom": 23, "magnetic_order": "none"}, "notes_on_the_results": {"notes": ["Within 1.5 eV of the Fermi level the density of states, per eV and atom and averaged over about 0.1 eV, is highest (0.91) at +1.40 eV. Within 1.5 eV of the Fermi level it is lowest (0.098) at the lower end of that range.", "The rest of the states lies in shells that aren't named, such as most elements' outer s, or in no orbital, as between the atoms. At the Fermi level it is so large that the named shells are a poor description. Most metals' empty p shells aren't projected on, so their neighbours' counts and shares take in part of that weight."]}, "run_times": {"this_property": ["Our DFT code, r²SCAN single point with density of states, 2 runs (18 atoms, 120 k-points, 630-point k-mesh for the density of states): 83 to 86 s each on 16 vCPUs (AMD EPYC).", "Of these, the runs added for the analysis of the shells (methods run: r²SCAN) used 23 vCPU-minutes.", "Of these, the runs added for the analysis of the Fermi level (methods run: r²SCAN) used 22 vCPU-minutes.", "A calculation may also rest on runs that weren't added for it."]}}